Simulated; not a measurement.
{"formula": "Sc2MgAl", "space_group": "P4/mmm", "property": "Bader charges", "method": {"name": "r²SCAN, with Bader's analysis of the density", "program": "our DFT code", "known_error": "In our tests on over 100 crystals, our DFT code's and VASP's mean charges of an element differed by 0.01 e in the median, and by about 0.3 e at most, in perchlorates, where our DFT code's match a calculation with all the electrons."}, "notes": ["A Bader charge is not an oxidation state: in a salt it's usually smaller, and in an alloy it also counts how the atoms share the space.", "Our own script averages the atoms' charges, and gives any maximum of the density on a bond between two like atoms of a non-metal or metalloid to those atoms.", "Electrons between the atoms, as in an electride, count as an atom's unless the density has a maximum there."], "caution": "Some of these results are doubtful; see the notes after them.", "structure": {"cell": {"a": 4.876, "c": 3.516}, "sites": [["Sc", "2e", 0, 0.5, 0.5], ["Mg", "1a", 0, 0, 0], ["Al", "1c", 0.5, 0.5, 0]], "relaxed_in": "r²SCAN", "starting_structure": "a calculated one from the Open Quantum Materials Database"}, "values": {"mean_charges_e": {"Sc": 1.17, "Mg": null, "Al": -2.62}, "mean_basin_volumes_Å3": {"Sc": 14.7, "Mg": 10.1, "Al": 38.4}, "electrons_outside_the_atoms_per_formula_unit": null}, "ground_state": {"method": "r²SCAN", "program": "our DFT code", "energy_above_hull_meV_per_atom": 20, "magnetic_order": "none"}, "notes_on_the_results": {"notes": ["The density has maxima away from the nuclei, whose 0.73 electrons per formula unit belong to no atom.", "Some are so faint that a small change of the density could remove them. Mg has +1.02 e with them and about +0.29 without, so its charge is not settled.", "The basins leave out 7% of the cell, where the density is under 0.001 electrons per bohr³ or belongs to no atom.", "The remaining notes are on the crystal's structure and ground state.", "The crystal lies 20 meV per atom above another structure of this formula, one from the Materials Project in space group Fm-3m."]}, "run_times": {"this_property": ["Our DFT code, r²SCAN single point with Bader charges (4 atoms, 2,560 k-points): 17 s on 4 vCPUs (AMD EPYC)."]}}